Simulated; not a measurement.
{"series": "Ag through monolayer 1H-MoS₂ with one S vacancy in the upper face, under biaxial tension", "what_changes": "the strain", "about": "These values are gathered from the members' own records, and the series may have further members that aren't given here. A pair of members is compared in the methods that have both. The methods disagree on it if two put it in opposite orders, each by more than any stated margin, and it's otherwise too close to tell if one is within that margin. Signs are counted likewise. A percentage is null where the mean size is within the margin. Agreement between methods doesn't show that they're right.", "quantities": [{"quantity": "the barrier for one neutral atom to pass through, from where it lands on the upper face (0 where it falls into the opening; a low one can hide a deep trap, as it leaves out the energy to get away), in eV", "methods_and_checks": ["Plane-wave PAW DFT in our DFT code, on a neutral, free-standing sheet. r²SCAN+rVV10 (in TaS₂ and NbS₂, rev-vdW-DF2) relaxed the minima and paths, which the learned potential PET-MAD-S 1.6 proposed, and the other functionals are single points at its structures. The barriers are unchecked, as we found no measured one for a metal's passage through a known opening. Against related measurements, mostly on supported sheets or bulk crystals, r²SCAN+rVV10 missed two of our marks. Taking a top under the free atom's energy plus 0.3 eV as passable, it gave 4 of 5 reported outcomes (3 of them inferred with DFT's help), but not the only one that was blocked, Au at bilayer silica. For K on graphene it gave a binding 46% (0.46 eV) stronger, and a height just over 7% lower, than those on graphite, against marks of 25% and 7%. It met our marks on 6 bond lengths in graphene's holes (1.2% off on average; 4 are EXAFS fits of N-doped carbon powders) and on adatoms' sites and magnetism (5 of 6 right, but not Co's site). The search can miss a lower path or minimum. A second one, with other random starts and twice the effort, moved 5 of 58 random cases' barriers by over 0.1 eV: one down by 0.4 eV (53%), and four up by 8 to 14%. Another learned potential led DFT to a barrier over 0.1 eV lower in 2 of 27 (by 4 to 5%), and to such a deeper minimum in 1 of 28 (by 7% of its binding). Cells about twice as large moved 10 barriers by 0.05 eV on average (1.5% of their mean, but 45% of the smallest), and their binding energies by up to 7%, though the cases that depend most on the k-mesh weren't among them. In 4 cases VASP, on the same structures, differed by up to 0.02 eV in the barrier (at most 8%) and up to 0.13 eV in the binding energy (29% of that one)."], "members": [{"member": "0%", "r²SCAN+rVV10": 6.21, "HSE06+rVV10": 6.0, "rev-vdW-DF2": 6.09, "RPBE": 6.4}, {"member": "2%", "r²SCAN+rVV10": 4.99, "HSE06+rVV10": 4.66, "rev-vdW-DF2": 5.02, "RPBE": 5.12}, {"member": "4%", "note": "On the way from below the atom meets a trap, out of which it has to climb about 3.8 eV in r²SCAN+rVV10, more than the barrier from that side.", "r²SCAN+rVV10": 3.86, "HSE06+rVV10": 3.26, "rev-vdW-DF2": 4.1, "RPBE": 4.19}, {"member": "6%", "note": "On the way from below the atom meets a trap, out of which it has to climb about 2.5 eV in r²SCAN+rVV10, more than the barrier from that side.", "r²SCAN+rVV10": 2.49, "HSE06+rVV10": 1.69, "rev-vdW-DF2": 2.86, "RPBE": 3.16}], "agreement": {"margin": 0.1, "all methods": {"on_each_member's_sign": {"agree": 4, "disagree": 0}, "on_each_pair's_order": {"agree": 6, "disagree": 0}}, "HSE06+rVV10 against r²SCAN+rVV10": {"on_each_member's_sign": {"agree": 4, "disagree": 0}, "on_each_pair's_order": {"agree": 6, "disagree": 0}, "mean_difference": -0.485, "mean_absolute_difference_as_percent_of_the_mean_size": 11.1, "mean_absolute_difference_in_changes_between_members_as_percent_of_their_mean_size": 16.6}, "rev-vdW-DF2 against r²SCAN+rVV10": {"on_each_member's_sign": {"agree": 4, "disagree": 0}, "on_each_pair's_order": {"agree": 6, "disagree": 0}, "mean_difference": 0.13, "mean_absolute_difference_as_percent_of_the_mean_size": 4.3, "mean_absolute_difference_in_changes_between_members_as_percent_of_their_mean_size": 13.7}, "RPBE against r²SCAN+rVV10": {"on_each_member's_sign": {"agree": 4, "disagree": 0}, "on_each_pair's_order": {"agree": 6, "disagree": 0}, "mean_difference": 0.33, "mean_absolute_difference_as_percent_of_the_mean_size": 7.5, "mean_absolute_difference_in_changes_between_members_as_percent_of_their_mean_size": 14.3}}}, {"quantity": "the atom's binding energy in the deepest minimum that was found at the opening with the sheet's atoms in their places, from the free atom (positive where it binds), in eV", "methods_and_checks": ["Plane-wave PAW DFT in our DFT code, on a neutral, free-standing sheet. r²SCAN+rVV10 (in TaS₂ and NbS₂, rev-vdW-DF2) relaxed the minima and paths, which the learned potential PET-MAD-S 1.6 proposed, and the other functionals are single points at its structures. The barriers are unchecked, as we found no measured one for a metal's passage through a known opening. Against related measurements, mostly on supported sheets or bulk crystals, r²SCAN+rVV10 missed two of our marks. Taking a top under the free atom's energy plus 0.3 eV as passable, it gave 4 of 5 reported outcomes (3 of them inferred with DFT's help), but not the only one that was blocked, Au at bilayer silica. For K on graphene it gave a binding 46% (0.46 eV) stronger, and a height just over 7% lower, than those on graphite, against marks of 25% and 7%. It met our marks on 6 bond lengths in graphene's holes (1.2% off on average; 4 are EXAFS fits of N-doped carbon powders) and on adatoms' sites and magnetism (5 of 6 right, but not Co's site). The search can miss a lower path or minimum. A second one, with other random starts and twice the effort, moved 5 of 58 random cases' barriers by over 0.1 eV: one down by 0.4 eV (53%), and four up by 8 to 14%. Another learned potential led DFT to a barrier over 0.1 eV lower in 2 of 27 (by 4 to 5%), and to such a deeper minimum in 1 of 28 (by 7% of its binding). Cells about twice as large moved 10 barriers by 0.05 eV on average (1.5% of their mean, but 45% of the smallest), and their binding energies by up to 7%, though the cases that depend most on the k-mesh weren't among them. In 4 cases VASP, on the same structures, differed by up to 0.02 eV in the barrier (at most 8%) and up to 0.13 eV in the binding energy (29% of that one)."], "members": [{"member": "0%", "r²SCAN+rVV10": 2.66, "HSE06+rVV10": 2.7, "rev-vdW-DF2": 2.26, "RPBE": 1.47}, {"member": "2%", "r²SCAN+rVV10": 2.86, "HSE06+rVV10": 2.92, "rev-vdW-DF2": 2.46, "RPBE": 1.67}, {"member": "4%", "r²SCAN+rVV10": 3.06, "HSE06+rVV10": 3.13, "rev-vdW-DF2": 2.65, "RPBE": 1.87}, {"member": "6%", "r²SCAN+rVV10": 3.06, "HSE06+rVV10": 2.78, "rev-vdW-DF2": 3.05, "RPBE": 2.28}], "agreement": {"margin": 0.1, "all methods": {"on_each_member's_sign": {"agree": 4, "disagree": 0}, "on_each_pair's_order": {"agree": 3, "disagree": 2, "too_close_to_tell": 1}}, "HSE06+rVV10 against r²SCAN+rVV10": {"on_each_member's_sign": {"agree": 4, "disagree": 0}, "on_each_pair's_order": {"agree": 3, "disagree": 1, "too_close_to_tell": 2}, "mean_difference": -0.0275, "mean_absolute_difference_as_percent_of_the_mean_size": 3.9, "mean_absolute_difference_in_changes_between_members_as_percent_of_their_mean_size": 76.4}, "rev-vdW-DF2 against r²SCAN+rVV10": {"on_each_member's_sign": {"agree": 4, "disagree": 0}, "on_each_pair's_order": {"agree": 5, "disagree": 0, "too_close_to_tell": 1}, "mean_difference": -0.305, "mean_absolute_difference_as_percent_of_the_mean_size": 10.5, "mean_absolute_difference_in_changes_between_members_as_percent_of_their_mean_size": 85.7}, "RPBE against r²SCAN+rVV10": {"on_each_member's_sign": {"agree": 4, "disagree": 0}, "on_each_pair's_order": {"agree": 5, "disagree": 0, "too_close_to_tell": 1}, "mean_difference": -1.09, "mean_absolute_difference_as_percent_of_the_mean_size": 37.4, "mean_absolute_difference_in_changes_between_members_as_percent_of_their_mean_size": 87.9}}}]}